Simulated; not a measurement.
{"formula": "CsScSn2F8", "space_group": "P-1", "property": "orbital make-up of the electronic states", "method": {"name": "r²SCAN, with Löwdin's projections of the states", "program": "our DFT code", "known_error": "In our tests on 61 crystals, our DFT code and VASP agreed within 0.05 eV on a centre and 1 point on a share nine times in ten, but another choice of orbitals often changes a share by 10 to 60% of itself, and typically moves a centre by 0.1 eV, or by 0.3 for an early metal's d and 0.7 for a metal's p."}, "notes": ["Our DFT code projects the states on free atoms' orbitals, made orthogonal by Löwdin's method, and our own script averages over energy, so counts and shares are approximate.", "A shell's centre is the mean energy of the middle 80% of its filled states, over all its element's atoms, and its marks are the means around their 10% and 90% points. Its count includes its share of the bonds, so a formally empty shell has one too.", "What a shell has below the lowest energy that is counted, as in the 2s bands of N, O and F, is left out, so its count can be short.", "Energies are from the valence-band top, and states are counted down to −12 eV, or −17 for Cs 5p and Sn 5s. A shell may have gaps between its marks, so its centre is a mean and needn't be a level. Weight in a distant band can pull a mark far out, and the centre too.", "The shares of the highest filled and the lowest empty state are means over any states that are degenerate with them. Those within 0.3 eV can differ, since a flatter band nearby can outweigh that state.", "The rest of the states lies in shells that aren't named, such as most elements' outer s, or in no orbital, as between the atoms. Most metals' empty p shells aren't projected on, so their neighbours' counts and shares take in part of that weight.", "The empty d shell of Cs isn't projected on, so the other atoms' shares take in part of that weight.", "The d shell of Sc is wide enough to take in part of the neighbours' states, so its weight in the filled states can be too high.", "These states are calculated without spin–orbit coupling, which would split Cs 5p and Sn 5p.", "The remaining notes are on the crystal's structure and ground state.", "The gap of a halide in r²SCAN is typically 25 to 35% too narrow, by our tests."], "caution": "The crystal's structure or ground state is in some doubt; see the notes after the results.", "values": {"filled_shells": {"Cs 5p": {"electrons_per_atom": 6.0, "centre_eV": -6.66, "lower_mark_eV": -6.9, "upper_mark_eV": -5.3}, "Sc 3d": {"electrons_per_atom": 1.0, "centre_eV": -4.73, "lower_mark_eV": -6.1, "upper_mark_eV": -3.3}, "Sn 5s": {"electrons_per_atom": 1.6, "centre_eV": -3.4, "lower_mark_eV": -7.3, "upper_mark_eV": -0.2}, "Sn 5p": {"electrons_per_atom": 0.9, "centre_eV": -3.48, "lower_mark_eV": -5.7, "upper_mark_eV": -0.4}, "F 2p": {"electrons_per_atom": 5.6, "centre_eV": -3.98, "lower_mark_eV": -5.7, "upper_mark_eV": -2.9}}, "shares_within_0.3_eV_of_the_valence_band_top_percent": {"Sn 5s": 51, "F 2p": 30, "Sn 5p": 15, "Sc 3d": 1, "the rest": 2}, "shares_within_0.3_eV_of_the_conduction_band_bottom_percent": {"Sn 5p": 66, "F 2p": 8, "Sc 3d": 6, "Sn 5s": 1, "the rest": 19}, "shares_of_the_highest_filled_state_percent": {"Sn 5s": 53, "F 2p": 32, "Sn 5p": 13, "the rest": 2}, "shares_of_the_lowest_empty_state_percent": {"Sn 5p": 63, "F 2p": 7, "Sc 3d": 6, "the rest": 23}}, "structure": {"cell": {"a": 5.506, "b": 5.266, "c": 8.024, "alpha": 85.87, "beta": 92.4, "gamma": 84.2}, "sites": [["Cs", "1a", 0, 0, 0], ["Sc", "1b", 0, 0, 0.5], ["Sn", "2i", 0.4579, 0.4872, 0.289], ["F", "2i", 0.0946, 0.7115, 0.3565], ["F", "2i", 0.2534, 0.8592, 0.6839], ["F", "2i", 0.2568, 0.1908, 0.3835], ["F", "2i", 0.293, 0.4191, 0.0708]], "relaxed_in": "r²SCAN", "starting_structure": "a calculated one from the Alexandria database"}, "ground_state": {"method": "r²SCAN", "program": "our DFT code", "energy_above_hull_meV_per_atom": 46, "magnetic_order": "none"}, "notes_on_the_results": {"notes": ["The highest energy at which Cs 5p holds most of the states is −6.43 eV, and the next band begins 0.80 eV above that.", "The remaining notes are on the crystal's structure and ground state.", "The crystal's relaxation moved far from the starting structure."]}, "run_times": {"this_property": ["Our DFT code, r²SCAN single point with density of states (12 atoms, 100 k-points, 770-point k-mesh for the density of states): 16 s on 16 vCPUs (AMD EPYC)."]}}